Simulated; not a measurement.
{"formula": "Zr4ON", "space_group": "C2/c", "property": "optical response and colour of a metal", "method": {"name": "r²SCAN", "program": "dft", "known_error": "In our tests on 21 metals, its reflectance near 633 nm missed the measured one by 4 percentage points in the median, but by 19 to 28 in copper, TiN and AuAl₂, and in an earlier test by 38 in VN."}, "notes": ["The spectrum is that of independent particles, without local fields or spin–orbit coupling. The free electrons' damping isn't calculated, but taken as 0.1 eV. The transitions between bands are smeared by 0.1 eV, and their lifetimes, which would smooth peaks and dips, are left out.", "A reflectance is a flat surface's at normal incidence, and the colour is that of its mirror reflection in daylight. They and ε are means over polarisations. The film is free-standing and has that mean ε, and the sunlight is AM1.5G. The sphere is far smaller than the wavelength, and a value for a range is a mean over photon energy.", "The lowest plasmon is taken as the first energy at which ε₁ rises through zero with an ε₂ under 2, or under 5 if that zero is sharp. The strongest peak of energy loss can lie far higher. Over 8 eV ε₁ often grazes zero, so the plasmon can be many eV wide, and another zero could have counted. Its energy hasn't been tested against measurement."], "values": {"unscreened_plasma_energy_of_free_electrons_eV": 3.28, "least_unscreened_plasma_energy_over_polarisations_eV": 2.44, "polarisation_of_plasmon_and_onset": "in the direction in which the crystal conducts best", "lowest_plasmon_eV": 15.43, "interband_onset_eV": null, "reflectance_percent": {"450 nm": 51, "550 nm": 52, "633 nm": 53, "650 nm": 53}, "permittivity_at_633_nm": {"ε1": -0.44, "ε2": 18}, "interband_ε2": {"0.5 eV": 57, "0.75 eV": 36, "1 eV": 36, "1.25 eV": 33, "1.5 eV": 23, "2 eV": 18, "3 eV": 12, "5 eV": 6.5}, "plasmonic_quality_−ε1/ε2_at_633_nm": 0.02, "colour_CIELAB": {"L*": 78, "a*": 0, "b*": 2, "C*": 2}, "sunlight_absorbed_by_an_opaque_piece_percent": 42, "daylight_through_a_10_nm_film_percent": 25, "width_of_hyperbolic_range_eV": 0.0, "absorption_of_a_small_sphere_in_water_um2_per_um3": {"400 to 700 nm": 17, "700 to 1350 nm": 5.5}, "mean_interband_ε2_from_800_to_2500_nm": 35}, "structure": {"cell": {"a": 6.541, "b": 13.012, "c": 5.589, "beta": 125.64}, "sites": [["Zr", "8f", 0.2409, 0.0591, 0.2425], ["Zr", "8f", 0.2502, 0.1859, 0.7458], ["O", "4e", 0, 0.4413, 0.25], ["N", "4e", 0, 0.9357, 0.25]], "relaxed_in": "r²SCAN", "starting_structure": "a calculated one from the Alexandria database"}, "ground_state": {"method": "r²SCAN", "program": "dft", "energy_above_hull_meV_per_atom": 127, "magnetic_order": "none"}, "notes_on_the_results": {"notes": ["The free electrons' plasma energy is 3.28 eV (3.7 along a, 3.5 along b and 2.4 perpendicular to the ab plane). The plasmon is given for light polarised in the direction in which the crystal conducts best. That polarisation's ε₁ first rises through zero at 1.75 eV, but with an ε₂ of 17 that is too damped to count as a plasmon. The lowest zero that is sharp, or has little loss, is the plasmon at 15.43 eV.", "For light polarised in the direction in which the crystal conducts best, the ε₂ of the transitions between bands is already over 1 at 0.3 eV, the lowest energy that is looked at, so no onset is given. A clear window, in which it stays under 1 just above the plasmon, is looked for only where the plasmon lies under 5 eV.", "At 633 nm, by axis, ε is −3.3 + 18i along b, 0.79 + 20i perpendicular to the ab plane and 1.2 + 18i along a. Depending on the polarisation, the reflectance runs from 50 to 56%, a contrast of 5 points by the unrounded values.", "The absorption of a small sphere of it in water has no strong, clear peak between 0.5 and 5 eV, but rises to 60 μm² per μm³ by 5 eV. The sphere's plasmon needs ε₁ near −3.5 and a small ε₂.", "From 3.80 eV to 5.00 eV, ε₁ is negative for one polarisation and positive for another, and that is the widest of several such stretches. But to count as hyperbolic it has to be larger in size than ε₂ in both, and no such range is 0.05 eV wide. Within that stretch it comes nearest at 4.72 eV, where ε is −0.92 + 6.1i along b and 1.0 + 7.1i at 5° from a.", "The remaining notes are on the crystal's structure and ground state.", "Another structure of this formula, one from Alexandria in space group I4_1md, lies 106 meV per atom below the crystal."]}, "run_times": {"this_property": ["r²SCAN single point with independent-particle optics (12 atoms, 320 k-points, 160 bands, k·p interpolation between the k-points): 56 s on 16 vCPUs (AMD EPYC)."]}}